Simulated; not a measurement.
{"formula": "CaGd4O7", "space_group": "P-1", "property": "Bader charges", "method": {"name": "r²SCAN, with Bader's analysis of the density", "program": "our DFT code", "known_error": "In our tests on over 100 crystals, our DFT code's and VASP's mean charges of an element differed by 0.01 e in the median, and by about 0.3 e at most, in perchlorates, where our DFT code's match a calculation with all the electrons."}, "notes": ["Sites are numbered by element in the order of the structure's list, and are given only where an element's atoms differ by 0.05 e or more.", "A Bader charge is not an oxidation state: in a salt it's usually smaller, and in an alloy it also counts how the atoms share the space.", "Our own script averages the atoms' charges, and gives any maximum of the density on a bond between two like atoms of a non-metal or metalloid to those atoms.", "The remaining notes are on the crystal's structure and ground state.", "The gap in r²SCAN is typically 20 to 30% too narrow, by our tests.", "r²SCAN can choose the wrong magnetic order, or give one to a crystal that really has none."], "caution": "The crystal's structure or ground state is in some doubt; see the notes after the results.", "values": {"mean_charges_e": {"Ca": 1.55, "Gd": 2.1, "O": -1.42}, "charges_of_unlike_sites_e": {"Gd1": 2.12, "Gd2": 2.11, "Gd3": 2.1, "Gd4": 2.05, "Gd5": 2.1, "Gd6": 2.09, "Gd7": 2.12, "Gd8": 2.12, "O1": -1.4, "O2": -1.4, "O3": -1.48, "O4": -1.4, "O5": -1.43, "O6": -1.42, "O7": -1.43, "O8": -1.44, "O9": -1.42, "O10": -1.44, "O11": -1.39, "O12": -1.46, "O13": -1.4, "O14": -1.41}, "mean_basin_volumes_Å3": {"Ca": 12.3, "Gd": 15.0, "O": 15.3}}, "structure": {"cell": {"a": 7.196, "b": 9.155, "c": 11.588, "alpha": 72.28, "beta": 80.93, "gamma": 89.94}, "sites": [["Ca", "2i", 0.1108, 0.3251, 0.0625], ["Ca", "2i", 0.2894, 0.068, 0.3404], ["Gd", "2i", 0.0195, 0.7168, 0.4281], ["Gd", "2i", 0.0924, 0.8681, 0.1245], ["Gd", "2i", 0.1875, 0.504, 0.7394], ["Gd", "2i", 0.2109, 0.9357, 0.6552], ["Gd", "2i", 0.3086, 0.4917, 0.2628], ["Gd", "2i", 0.3905, 0.6738, 0.9382], ["Gd", "2i", 0.4055, 0.1326, 0.8735], ["Gd", "2i", 0.4835, 0.2844, 0.571], ["O", "2i", 0.0268, 0.4744, 0.3858], ["O", "2i", 0.0496, 0.9735, 0.2837], ["O", "2i", 0.1075, 0.5863, 0.101], ["O", "2i", 0.1271, 0.1164, 0.9984], ["O", "2i", 0.1771, 0.7107, 0.8104], ["O", "2i", 0.194, 0.2641, 0.73], ["O", "2i", 0.2474, 0.8178, 0.5074], ["O", "2i", 0.2509, 0.1795, 0.4972], ["O", "2i", 0.3088, 0.7356, 0.2727], ["O", "2i", 0.3344, 0.2919, 0.1873], ["O", "2i", 0.3775, 0.8814, 0.9992], ["O", "2i", 0.4061, 0.4203, 0.9021], ["O", "2i", 0.4408, 0.0237, 0.7175], ["O", "2i", 0.4689, 0.5253, 0.6148]], "relaxed_in": "r²SCAN", "starting_structure": "a calculated one from the Materials Project"}, "ground_state": {"method": "r²SCAN", "program": "our DFT code", "energy_above_hull_meV_per_atom": 38, "magnetic_order": "ferrimagnetic", "kind_of_order_is_decided_in_this_method": false}, "notes_on_the_results": {"notes": ["The remaining notes are on the crystal's structure and ground state.", "The magnetic order is undecided, since the lowest states are too close to rank with confidence."]}, "run_times": {"this_property": ["Our DFT code, r²SCAN single point with Bader charges (48 atoms, 60 k-points, spin-polarised): 13 min on 16 vCPUs (AMD EPYC)."]}}